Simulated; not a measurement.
{"material": "Pbcn Mo₂C(101) on Fm-3m InTe(110)", "family": "joints between two conductors", "design": {"substrate": "InTe", "film": "Mo2C", "fit": 1}, "method": "One abrupt interface between two stoichiometric slabs in vacuum, at 0 K, with the film strained to the substrate. Each crystal was relaxed beforehand in r²SCAN+rVV10 in VASP. The learned potential PET-MAD ranked its faces and endings, and with D3 chose the arrangement, and but for a ferromagnet set the film's thinning and inner displacements and each slab's far face, which DFT holds as they are. r²SCAN+rVV10 in our DFT code (PAW, 480 eV, dipole correction) relaxed up to 6 Å on each side of the interface, and the same atoms of each slab alone, for up to three pairs of endings. The values are those of the pair with the highest work of separation less what its two cuts cost in the potential.", "check_against_measurements": {"summary": "The works were compared with published values for 30 pairs. The 6 pairs of solid elements, whose values rest on estimated surface energies, were 0.27 J/m² off (root mean square), but the 24 of a metal on a carbide, nitride or boride, mostly measured as liquid drops and then raised by 28% (the median by which the solid metals' calculated surface energies exceed their liquids' measured surface tensions), were 1.3 J/m² too high on average, and their differences hardly beat predicting none (1.15 against 1.26 J/m²). The work functions of 41 faces, nearly all of elements, were 0.31 eV off, and 0.11 eV too low on average. Works between other compounds, and the distance, are unchecked. About a fifth of the library was added after this comparison: most of its magnets, ordered alloys and semimetals, every crystal of over 24 atoms, and those with Pr, Nd or a noble gas.", "properties": {"work of separation": {"bar": "missed, with an error in a change of 1.18 J/m², against a bar of 0.45 and 1.44 for predicting no change", "least_change_taken_as_resolved": "1.45 J/m²"}, "contact potential": {"bar": "missed, with an error in a change of 0.41 eV, against a bar of 0.30 and 0.82 for predicting no change", "least_change_taken_as_resolved": "0.45 eV"}}}, "known_limit": "Where a line on other endings gives only their values, their warnings weren't printed. Such an ending may have a field, charge in its bands, next to no gap or rearranged atoms, as about half of those in a test of junctions did.", "warnings": ["Nothing tests whether the two crystals would react, or whether this interface could be grown. Other faces, endings or oxygen contents can give very different values."], "caution": "Some of these results are doubtful; see the notes after them.", "substrate": {"formula": "InTe", "space_group": "Fm-3m", "lattice_lengths_A": [6.197, 6.197, 6.197], "face": "(110)", "cells_in_the_ending": 1, "outer_planes_before_relaxing": "InTe, InTe at 2.2 Å", "bare_work_function_eV": 4.43}, "film": {"formula": "Mo2C", "space_group": "Pbcn", "lattice_lengths_A": [4.721, 6.046, 5.207], "face": "(101)", "cells_in_the_ending": 1, "outer_planes_before_relaxing": "Mo, Mo₂C₂ at 1.3 Å, Mo₂ at 1.7 Å, Mo₂C₂ at 3.1 Å", "bare_work_function_eV": 4.02}, "fit": "3 cells of Mo₂C(101) on 5 of InTe(110), with [010] along [001], in 135.8 Å² and 186 atoms; the film is strained by +3.9% and +2.5% in the plane and −2.3% along its normal", "values": {"work_of_separation_J_per_m2": 2.22, "shortest_distance_across_A": 2.38, "contact_potential_eV": -0.41}, "standard_errors": {"work_of_separation_J_per_m2": 0.14, "contact_potential_eV": 0.12, "shortest_distance_across_A": 0.03}, "definitions": {"work_of_separation_J_per_m2": "The energy to part the interface into two relaxed slabs, with the film still strained.", "shortest_distance_across_A": "The shortest distance between an atom of the substrate and one of the film.", "contact_potential_eV": "The film's work function less the substrate's, on the bare faces that join.", "standard_errors": "Rough allowances for tied endings, a field in a slab or charge in r²SCAN's bands. They aren't statistical, and leave out the method's own error."}, "search": ["the learned potential PET-MAD, with D3's dispersion, relaxed 30 placings of 3 pairs of endings, and has a work of separation of 2.12 J/m² for this one", "InTe ends, before relaxing and in one cell of its face, in InTe, InTe at 2.2 Å", "Mo₂C ends, before relaxing and in one cell of its face, in Mo, Mo₂C₂ at 1.3 Å, Mo₂ at 1.7 Å, Mo₂C₂ at 3.1 Å"], "other_endings": ["in the same DFT with Mo₂C ending in Mo₂C₂, Mo₂ at 0.6 Å, Mo₂C₂ at 1.9 Å, Mo₂ at 2.3 Å, which ranks 0.16 J/m² behind: contact potential −0.17 eV and work of separation 1.93 J/m²", "in the same DFT with Mo₂C ending in MoC₂, Mo₂ at 0.5 Å, Mo₂C₂ at 1.9 Å, Mo₂ at 2.3 Å, which ranks 0.58 J/m² behind: contact potential +0.02 eV and work of separation 1.64 J/m²", "another pair of endings ties with the first, in this ranking or in the potential's alone, so its values could have come first"], "bonding": "shortest distance across 2.38 Å (C–In, the film's atom first); contacts within 1.17 times their covalent radii and 0.7 Å of both atoms' shortest: C–In 0.7 per nm² at 2.38 Å, Mo–Te 8.8 per nm² at 2.70–3.24 Å, Mo–In 10.3 per nm² at 2.75–3.19 Å", "structure": {"cell_A": [[0.0, 6.197, 0.0], [-21.911, 0.0, 0.0], [0.0, 0.0, 38.4]], "symbols": "In Te In Te In Te In Te In Te In Te In Te In Te In Te In Te In Te In Te In Te In Te In Te In Te In Te In Te In Te In Te In Te In Te In Te In Te In Te In Te In Te In Te In Te In Te Mo C C Mo Mo Mo Mo C C Mo Mo Mo Mo C C Mo Mo Mo Mo C C Mo Mo Mo Mo C C Mo Mo Mo Mo C C Mo Mo Mo Mo C C Mo Mo Mo Mo C C Mo Mo Mo Mo C C Mo Mo Mo Mo C C Mo Mo Mo Mo C C Mo Mo Mo Mo C C Mo Mo Mo Mo C C Mo Mo Mo Mo C C Mo Mo Mo Mo C C Mo Mo Mo Mo C C Mo Mo Mo Mo C C Mo Mo Mo Mo C C Mo Mo Mo Mo C C Mo Mo Mo Mo C C Mo Mo Mo Mo C C Mo Mo Mo", "substrate_atoms": 60, "positions_from_the_learned_potential_A": [[-15.34, 3.09, 7.44], [-15.33, 6.19, 7.2], [-17.52, 6.19, 9.24], [-17.53, 3.09, 9.58], [-15.34, 3.1, 11.72], [-15.34, 6.2, 11.64], [-17.57, 0.04, 13.89], [-17.55, 3.13, 13.81], [-15.49, 2.91, 16.07], [-15.48, 6.1, 16.08], [-16.19, 5.63, 19.14], [-17.96, 2.71, 18.23], [-10.96, 3.09, 7.44], [-10.95, 6.19, 7.2], [-13.14, 6.19, 9.24], [-13.15, 3.09, 9.58], [-10.96, 3.1, 11.72], [-10.96, 6.2, 11.64], [-13.12, 6.15, 13.94], [-13.24, 3.05, 13.77], [-10.28, 2.63, 16.5], [-10.84, 6.09, 15.86], [-13.02, 5.8, 19.2], [-12.89, 3.47, 17.42], [-6.57, 3.09, 7.44], [-6.57, 6.19, 7.2], [-8.76, 6.19, 9.24], [-8.77, 3.09, 9.58], [-6.57, 3.1, 11.72], [-6.58, 6.2, 11.64], [-8.78, 6.19, 13.79], [-8.78, 3.09, 13.92], [-6.45, 3.13, 16.08], [-6.57, 6.19, 15.92], [-8.19, 2.48, 18.47], [-8.85, 5.59, 19.21], [-2.19, 3.09, 7.44], [-2.19, 6.19, 7.2], [-4.37, 6.19, 9.24], [-4.38, 3.09, 9.58], [-2.19, 3.1, 11.72], [-2.19, 6.2, 11.64], [-4.37, 6.19, 13.85], [-4.32, 3.09, 13.9], [-1.98, 2.82, 15.9], [-2.17, 6.15, 15.94], [-5.01, 6.11, 18.57], [-3.89, 3.47, 18.03], [-19.72, 3.09, 7.44], [-19.72, 6.19, 7.2], [-21.9, 6.19, 9.24], [-0.0, 3.09, 9.58], [-19.72, 3.1, 11.72], [-19.72, 6.2, 11.64], [-21.86, 0.01, 13.85], [-21.89, 3.12, 13.75], [-19.74, 3.34, 15.91], [-19.72, 0.13, 15.89], [-1.49, 5.8, 19.17], [-21.86, 3.52, 17.94], [-12.41, 4.09, 30.96], [-13.98, 2.79, 31.2], [-10.32, 4.19, 30.99], [-15.56, 4.13, 30.69], [-15.22, 1.29, 30.56], [-10.29, 2.49, 29.69], [-10.35, 5.72, 29.56], [-11.8, 1.0, 29.48], [-8.18, 5.7, 29.41], [-13.3, 5.7, 29.17], [-13.24, 2.5, 29.16], [-8.4, 1.05, 27.98], [-8.32, 4.11, 27.96], [-9.87, 2.62, 27.69], [-13.51, 4.13, 27.71], [-11.37, 4.18, 27.48], [-11.32, 1.05, 27.36], [-13.66, 2.56, 26.29], [-13.63, 5.66, 26.23], [-15.14, 1.02, 25.99], [-11.49, 5.66, 25.99], [-9.35, 5.68, 25.75], [-9.32, 2.56, 25.7], [-11.64, 1.03, 24.6], [-11.64, 4.14, 24.55], [-13.14, 2.57, 24.35], [-9.48, 4.13, 24.31], [-14.65, 4.14, 24.04], [-14.6, 1.03, 23.97], [-9.66, 2.56, 22.89], [-9.62, 5.62, 22.85], [-11.11, 0.96, 22.58], [-14.74, 5.67, 22.54], [-12.58, 5.56, 22.36], [-12.59, 2.55, 22.4], [-14.94, 1.12, 21.19], [-14.87, 4.01, 21.24], [-9.24, 2.57, 20.81], [-12.78, 4.07, 20.87], [-10.65, 4.15, 20.76], [-10.69, 1.06, 20.62], [-12.89, 2.29, 19.83], [-5.11, 4.09, 30.96], [-6.68, 2.79, 31.2], [-3.02, 4.19, 30.99], [-8.26, 4.13, 30.69], [-7.92, 1.29, 30.56], [-2.99, 2.49, 29.69], [-3.04, 5.72, 29.56], [-4.5, 1.0, 29.48], [-0.87, 5.7, 29.41], [-6.0, 5.7, 29.17], [-5.93, 2.5, 29.16], [-1.1, 1.05, 27.98], [-1.01, 4.11, 27.96], [-2.57, 2.62, 27.69], [-6.2, 4.13, 27.71], [-4.07, 4.18, 27.48], [-4.01, 1.05, 27.36], [-6.36, 2.56, 26.29], [-6.33, 5.66, 26.23], [-7.83, 1.02, 25.99], [-4.19, 5.66, 25.99], [-2.05, 5.68, 25.75], [-2.02, 2.56, 25.7], [-4.35, 1.04, 24.58], [-4.33, 4.16, 24.52], [-5.84, 2.59, 24.33], [-2.17, 4.16, 24.3], [-7.34, 4.15, 24.02], [-7.31, 1.04, 23.97], [-2.38, 2.58, 22.91], [-2.3, 5.63, 22.78], [-3.83, 0.97, 22.57], [-7.47, 5.7, 22.53], [-5.3, 5.57, 22.31], [-5.29, 2.59, 22.35], [-7.75, 1.13, 21.14], [-7.65, 4.02, 21.25], [-1.91, 2.62, 20.82], [-5.58, 4.15, 20.82], [-3.42, 4.11, 20.75], [-3.38, 1.17, 20.63], [-5.67, 2.38, 19.79], [-19.71, 4.09, 30.96], [-21.28, 2.79, 31.2], [-17.63, 4.19, 30.99], [-0.95, 4.13, 30.69], [-0.61, 1.29, 30.56], [-17.6, 2.49, 29.69], [-17.65, 5.72, 29.56], [-19.1, 1.0, 29.48], [-15.48, 5.7, 29.41], [-20.61, 5.7, 29.17], [-20.54, 2.5, 29.16], [-15.71, 1.05, 27.98], [-15.62, 4.11, 27.96], [-17.18, 2.62, 27.69], [-20.81, 4.13, 27.71], [-18.67, 4.18, 27.48], [-18.62, 1.05, 27.36], [-20.97, 2.56, 26.29], [-20.93, 5.66, 26.23], [-0.53, 1.02, 25.99], [-18.8, 5.66, 25.99], [-16.66, 5.68, 25.75], [-16.63, 2.56, 25.7], [-18.97, 1.02, 24.57], [-18.93, 4.14, 24.53], [-20.45, 2.59, 24.32], [-16.79, 4.15, 24.3], [-0.03, 4.16, 24.0], [-21.89, 1.02, 23.97], [-16.97, 2.54, 22.92], [-16.9, 5.61, 22.78], [-18.41, 0.95, 22.57], [-0.13, 5.68, 22.49], [-19.89, 5.59, 22.2], [-19.86, 2.55, 22.34], [-0.4, 1.21, 21.24], [-0.31, 4.01, 21.2], [-16.38, 2.58, 20.87], [-20.12, 4.09, 20.77], [-17.97, 4.02, 20.74], [-17.88, 1.17, 20.6], [-20.3, 2.31, 19.81]], "relaxed_positions_A": [[-15.34, 3.09, 7.44], [-15.33, 6.19, 7.2], [-17.52, 6.19, 9.24], [-17.53, 3.09, 9.58], [-15.34, 3.1, 11.72], [-15.34, 6.2, 11.64], [-17.58, 0.01, 13.87], [-17.56, 3.1, 13.8], [-15.43, 2.85, 15.98], [-15.48, 6.02, 16.13], [-16.15, 5.69, 19.05], [-17.85, 2.72, 18.2], [-10.96, 3.09, 7.44], [-10.95, 6.19, 7.2], [-13.14, 6.19, 9.24], [-13.15, 3.09, 9.58], [-10.96, 3.1, 11.72], [-10.96, 6.2, 11.64], [-13.09, 6.16, 13.82], [-13.25, 3.04, 13.78], [-10.24, 2.55, 16.61], [-10.88, 6.08, 15.79], [-12.94, 5.77, 19.16], [-12.88, 3.44, 17.43], [-6.57, 3.09, 7.44], [-6.57, 6.19, 7.2], [-8.76, 6.19, 9.24], [-8.77, 3.09, 9.58], [-6.57, 3.1, 11.72], [-6.58, 6.2, 11.64], [-8.8, 6.18, 13.74], [-8.78, 3.09, 13.94], [-6.48, 3.16, 16.0], [-6.59, 6.21, 15.89], [-8.06, 2.47, 18.46], [-8.87, 5.6, 19.2], [-2.19, 3.09, 7.44], [-2.19, 6.19, 7.2], [-4.37, 6.19, 9.24], [-4.38, 3.09, 9.58], [-2.19, 3.1, 11.72], [-2.19, 6.2, 11.64], [-4.39, 6.19, 13.82], [-4.34, 3.1, 13.88], [-2.03, 2.91, 15.86], [-2.12, 6.2, 16.03], [-4.99, 6.17, 18.5], [-3.97, 3.56, 17.99], [-19.72, 3.09, 7.44], [-19.72, 6.19, 7.2], [-21.9, 6.19, 9.24], [-0.0, 3.09, 9.58], [-19.72, 3.1, 11.72], [-19.72, 6.2, 11.64], [-21.85, 0.03, 13.84], [-21.89, 3.14, 13.76], [-19.74, 3.34, 15.95], [-19.72, 0.13, 15.91], [-1.44, 5.84, 19.1], [-21.88, 3.48, 18.0], [-12.41, 4.11, 30.97], [-13.98, 2.8, 31.21], [-10.32, 4.21, 31.0], [-15.56, 4.14, 30.7], [-15.22, 1.31, 30.57], [-10.29, 2.51, 29.7], [-10.35, 5.74, 29.57], [-11.8, 1.01, 29.49], [-8.18, 5.72, 29.42], [-13.3, 5.71, 29.18], [-13.23, 2.51, 29.16], [-8.4, 1.06, 27.99], [-8.32, 4.13, 27.96], [-9.87, 2.63, 27.7], [-13.51, 4.15, 27.72], [-11.37, 4.2, 27.48], [-11.31, 1.07, 27.37], [-13.66, 2.58, 26.3], [-13.63, 5.68, 26.24], [-15.14, 1.04, 26.0], [-11.49, 5.67, 26.0], [-9.35, 5.7, 25.75], [-9.32, 2.58, 25.71], [-11.66, 1.08, 24.61], [-11.64, 4.14, 24.55], [-13.17, 2.58, 24.34], [-9.49, 4.17, 24.31], [-14.67, 4.15, 24.04], [-14.64, 1.05, 23.96], [-9.69, 2.59, 22.87], [-9.61, 5.64, 22.8], [-11.11, 0.97, 22.6], [-14.77, 5.67, 22.54], [-12.6, 5.59, 22.38], [-12.57, 2.6, 22.38], [-14.9, 1.11, 21.15], [-14.87, 4.04, 21.22], [-9.24, 2.6, 20.75], [-12.76, 4.1, 20.85], [-10.63, 4.18, 20.85], [-10.68, 1.08, 20.62], [-12.9, 2.24, 19.86], [-5.1, 4.11, 30.97], [-6.67, 2.8, 31.21], [-3.02, 4.21, 31.0], [-8.26, 4.14, 30.7], [-7.91, 1.31, 30.57], [-2.99, 2.51, 29.7], [-3.04, 5.74, 29.57], [-4.5, 1.01, 29.49], [-0.87, 5.72, 29.42], [-6.0, 5.71, 29.18], [-5.93, 2.51, 29.16], [-1.1, 1.06, 27.99], [-1.01, 4.13, 27.96], [-2.57, 2.63, 27.7], [-6.2, 4.15, 27.72], [-4.06, 4.2, 27.48], [-4.01, 1.07, 27.37], [-6.36, 2.58, 26.3], [-6.32, 5.68, 26.24], [-7.83, 1.04, 26.0], [-4.19, 5.67, 26.0], [-2.05, 5.7, 25.75], [-2.02, 2.58, 25.71], [-4.36, 1.06, 24.59], [-4.34, 4.15, 24.54], [-5.85, 2.59, 24.32], [-2.18, 4.18, 24.3], [-7.36, 4.16, 24.03], [-7.3, 1.05, 23.95], [-2.34, 2.6, 22.87], [-2.3, 5.64, 22.78], [-3.79, 0.98, 22.57], [-7.47, 5.68, 22.52], [-5.32, 5.62, 22.3], [-5.26, 2.61, 22.34], [-7.73, 1.19, 21.18], [-7.61, 3.98, 21.23], [-1.86, 2.61, 20.77], [-5.51, 4.18, 20.83], [-3.34, 4.11, 20.76], [-3.35, 1.18, 20.63], [-5.58, 2.37, 19.82], [-19.71, 4.11, 30.97], [-21.28, 2.8, 31.21], [-17.63, 4.21, 31.0], [-0.95, 4.14, 30.7], [-0.61, 1.31, 30.57], [-17.59, 2.51, 29.7], [-17.65, 5.74, 29.57], [-19.1, 1.01, 29.49], [-15.48, 5.72, 29.42], [-20.6, 5.71, 29.18], [-20.54, 2.51, 29.16], [-15.71, 1.06, 27.99], [-15.62, 4.13, 27.96], [-17.18, 2.63, 27.7], [-20.81, 4.15, 27.72], [-18.67, 4.2, 27.48], [-18.62, 1.07, 27.37], [-20.97, 2.58, 26.3], [-20.93, 5.68, 26.24], [-0.53, 1.04, 26.0], [-18.79, 5.67, 26.0], [-16.66, 5.7, 25.75], [-16.62, 2.58, 25.71], [-18.96, 1.05, 24.57], [-18.94, 4.15, 24.53], [-20.46, 2.59, 24.31], [-16.8, 4.17, 24.3], [-0.04, 4.17, 24.03], [-21.91, 1.04, 23.95], [-16.95, 2.57, 22.87], [-16.92, 5.64, 22.8], [-18.39, 0.99, 22.56], [-0.14, 5.67, 22.5], [-19.89, 5.63, 22.2], [-19.92, 2.54, 22.31], [-0.34, 1.22, 21.22], [-0.3, 4.05, 21.17], [-16.34, 2.58, 20.82], [-20.06, 4.13, 20.79], [-17.9, 4.07, 20.71], [-17.84, 1.18, 20.59], [-20.17, 2.38, 19.78]], "largest_force_eV_per_A": 0.073}, "notes_on_the_results": {"warnings": ["The interface has rearranged, moving an atom of Te in InTe by 2.7 Å. The work includes that, and another search could end elsewhere."]}, "run_times": ["structure search with the learned potential PET-MAD and D3 (186 atoms): 367 s on 16 vCPUs (AMD EPYC).", "r²SCAN+rVV10 relaxation of a slab in our DFT code, 7 runs (60 to 186 atoms): 90 to 1,453 s each on 16 vCPUs (AMD EPYC, Intel Xeon).", "r²SCAN+rVV10 single point of a slab in our DFT code, 3 runs (186 atoms): 165 to 267 s each on 60 vCPUs (AMD EPYC).", "r²SCAN+rVV10 single point of a slab in our DFT code, 4 runs (60 to 126 atoms): 84 to 378 s each on 16 vCPUs (AMD EPYC)."]}